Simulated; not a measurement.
{"formula": "LiBO2", "space_group": "I-42d", "property": "Seebeck coefficient against doping and temperature", "of": {"carriers": "holes"}, "method": {"name": "Boltzmann equation at a constant relaxation time, on HSE06's bands with spin–orbit coupling, as our own script fitted them to its levels and r²SCAN's", "program": "The DFT code and BoltzTraP2 26.3.1", "known_error": "In our only tests with gaps over 1 eV in r²SCAN, on three oxides and TiCoSb, whose gaps reach 2.2 eV, it fell short of all 14 measured coefficients, typically by a third."}, "notes": ["BoltzTraP2 interpolated the bands from 172 k-points that symmetry leaves distinct, and misses further points near the edges by about 1 meV.", "Each mass is that of one parabolic band with as many holes and the same conductivity or Seebeck coefficient.", "The values without an axis are for grains of all orientations side by side.", "While one sign of carrier conducts, the coefficient depends on how the relaxation time changes with energy, and not on its length. The second set of values has scattering in proportion to the density of states, which in doped crystals missed measurements by more, nearly always falling short, and sometimes had the wrong sign.", "Doping only moves the Fermi level in the static crystal's bands, which is crude at 10²¹ per cm³. Phonon drag and polarons are left out, and whether the crystal can be so doped or so heated isn't calculated.", "The remaining notes are on the crystal's structure and ground state.", "The measured crystal that matches it was made under high pressure, and may be only metastable at normal pressure.", "The gap in r²SCAN is typically 20 to 30% too narrow, by our tests."], "caution": "Some of these results are doubtful; see the notes after them.", "structure": {"cell": {"a": 4.177, "c": 6.535}, "sites": [["Li", "4a", 0, 0, 0], ["B", "4b", 0, 0, 0.5], ["O", "8d", 0.3412, 0.25, 0.125]], "relaxed_in": "r²SCAN", "starting_structure": "a measured one from the Crystallography Open Database"}, "values": {"net_doping_per_cm3": [1e+18, 1e+19, 1e+20, 1e+21], "seebeck_coefficient_microvolt_per_K": {"300 K": [687, 489, 295, 128], "600 K": [803, 604, 408, 223], "900 K": [868, 670, 472, 280]}, "seebeck_coefficient_with_scattering_by_density_of_states_microvolt_per_K": {"300 K": [625, 427, 234, 67], "600 K": [718, 519, 322, 134], "900 K": [781, 583, 385, 192]}, "seebeck_coefficient_by_axis_microvolt_per_K": {"a": {"300 K": [687, 489, 295, 129], "600 K": [805, 607, 410, 226], "900 K": [872, 674, 476, 283]}, "c": {"300 K": [687, 489, 295, 128], "600 K": [799, 601, 404, 219], "900 K": [863, 664, 467, 274]}}, "conductivity_over_relaxation_time_1e18_per_ohm_m_s": {"300 K": [0.016, 0.16, 1.6, 15], "600 K": [0.013, 0.13, 1.3, 12], "900 K": [0.0097, 0.097, 0.96, 9.2]}, "conductivity_over_relaxation_time_by_axis_1e18_per_ohm_m_s": {"a": {"300 K": [0.015, 0.15, 1.5, 14], "600 K": [0.012, 0.12, 1.2, 11], "900 K": [0.0091, 0.091, 0.9, 8.6]}, "c": {"300 K": [0.019, 0.19, 1.9, 17], "600 K": [0.015, 0.15, 1.5, 14], "900 K": [0.011, 0.11, 1.1, 10]}}, "fermi_level_below_the_valence_band_top_eV": {"300 K": [-0.14, -0.08, -0.02, 0.07], "600 K": [-0.35, -0.23, -0.11, 0.02], "900 K": [-0.59, -0.41, -0.24, -0.05]}, "conductivity_mass_in_electron_masses": {"300 K": [1.8, 1.8, 1.8, 1.9], "600 K": [2.2, 2.2, 2.2, 2.4], "900 K": [2.9, 2.9, 2.9, 3.1]}, "seebeck_mass_in_electron_masses": {"300 K": [4.5, 4.5, 4.5, 4.9], "600 K": [5.5, 5.5, 5.5, 5.8], "900 K": [6.1, 6.1, 6.1, 6.2]}, "highest_power_factor_over_relaxation_time_1e10_W_per_m_K2_s": {"300 K": 24, "600 K": 59, "900 K": 72}, "doping_at_that_power_factor_per_cm3": {"300 K": 1e+21, "600 K": 1e+21, "900 K": 1e+21}, "seebeck_coefficient_at_that_power_factor_microvolt_per_K": {"300 K": 128, "600 K": 223, "900 K": 280}, "gap_of_these_bands_eV": 9.21}, "ground_state": {"method": "r²SCAN", "program": "dft", "energy_above_hull_meV_per_atom": 0, "magnetic_order": "none"}, "notes_on_the_results": {"notes": ["The bands are r²SCAN's, corrected by a fit to HSE06's own levels at 66 k-points. Near the edges the fit misses a point that is left out of it by about 4 meV, on average.", "The bands have a gap of 9.21 eV, against a gap of 8.14 eV in r²SCAN with spin–orbit coupling.", "Within 0.3 eV of their top, the valence bands have maxima at the zone-boundary point k = (0.5, 0, 0.5) (4 valleys), at Γ (one valley, 0.08 eV lower), at a point near k = (0.26, 0, 1) (4 valleys, 0.14 eV lower), at the zone-boundary point k = (0, 0, 1) (one valley, 0.22 eV lower) and further off at other points. Here k is in the reciprocal axes of the conventional cell. Valleys with a barrier of under 15 meV between them count as one.", "The highest power factor is sought among the dopings of 10¹⁷ to 10²¹ per cm³ that give the coefficient the carriers' own sign, and leave the Fermi level within 0.5 eV of the gap. At 300, 600 and 900 K it is still rising at one of those limits."]}, "run_times": {"this_property": ["r²SCAN+SOC single point with band energies, 2 runs (8 atoms, 144 k-points): 6 s (bands at 75 k-points) and 8 s (bands at 108 k-points) on 16 vCPUs (AMD EPYC).", "r²SCAN+SOC single point with band energies, 3 runs (8 atoms, 144 k-points): from 9 s (bands at 19 k-points) to 11 s (bands at 18 k-points) on 4 vCPUs, summing to 30 s.", "Gaussian-process model of a hybrid's correction to the bands, 3 runs: 2 to 3 s each on 4 vCPUs (AMD EPYC), summing to 7 s.", "HSE06+SOC single point with band energies, 2 runs (8 atoms, 5×5×5 k-mesh, light settings): 28 s (bands at 20 k-points) and 30 s (bands at 28 k-points) on 16 vCPUs (AMD EPYC).", "BoltzTraP2, band interpolation and Boltzmann transport (8 atoms, 14 bands, 172 irreducible k-points): 22 s on 4 vCPUs (AMD EPYC).", "BoltzTraP2, band interpolation and search for valleys (8 atoms, 14 bands, 172 irreducible k-points): 5 s on 4 vCPUs (AMD EPYC).", "Together these used 23 vCPU-minutes."]}}